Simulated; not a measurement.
{"formula": "Ni2PdTiO6", "space_group": "R3", "property": "phonon spectrum", "method": {"name": "harmonic phonons by finite displacements in r²SCAN+U", "program": "The DFT code for the forces and phonopy 4.13 for the interpolation, with our own scripts for the force constants and sums", "known_error": "In our tests of r²SCAN on magnetic insulators, mostly with a U, the highest optical frequency at Γ, without any longitudinal shift, was typically 1% from the measured one and at worst 35% (17 crystals), and the entropy, which lacks the spins' part, up to 22% too low (4)."}, "notes": ["The force constants are from frozen waves at 4 distinct wavevectors, on a superlattice that is at least 10 Å across.", "The LO–TO splitting is from Born charges and ε∞ found by perturbation theory with PBEsol+U, on the crystal as relaxed in PBEsol+U, with a U of 6.2 eV on Ni, so the longitudinal modes and the highest frequency are less sure than the rest.", "The optical frequencies at Γ are without the shift of the longitudinal modes.", "The sums over the modes are given whether or not the crystal survives to each temperature, and leave out anharmonicity, thermal expansion and the spins' part.", "The forces are those of its calculated ferrimagnetic order at 0 K.", "An instability between the calculated wavevectors could be missed, as could a weak one to a uniform strain.", "The Debye temperature is that of a Debye spectrum with the same mean frequency, and can lie far from the usual one, which rests on the sound waves.", "The dispersion's lines are in the reciprocal axes of the conventional cell, and run from Γ up to the wave that doubles the primitive cell. A point with * is interpolated, which is least sure for the lowest branches, and can make a real mode imaginary. At ζ = 0 the longitudinal modes have their shift for that direction.", "Wavevectors q are in the reciprocal axes of the conventional cell.", "The remaining notes are on the crystal's structure and ground state.", "In our tests on oxides of divalent Mn or Ni, the gap in r²SCAN with a U was mostly too narrow, by up to 1.8 eV.", "r²SCAN+U can choose the wrong magnetic order, or give one to a crystal that really has none."], "structure": {"cell": {"a": 5.054, "c": 13.764}, "sites": [["Ni", "3a", 0, 0, 0], ["Ni", "3a", 0, 0, 0.4931], ["Pd", "3a", 0, 0, 0.6936], ["Ti", "3a", 0, 0, 0.2019], ["O", "9b", 0.0315, 0.6852, 0.2658], ["O", "9b", 0.037, 0.3549, 0.7672]], "relaxed_in": "r²SCAN+U (U = 2.4 eV on Ni and 1.4 eV on Ti)", "starting_structure": "a calculated one from the Alexandria database"}, "values": {"has_imaginary_modes": false, "highest_frequency_cm-1": 724, "optical_frequencies_at_gamma_cm-1": [185, 222, 222, 231, 231, 231, 267, 267, 298, 302, 302, 343, 343, 360, 402, 445, 445, 445, 473, 473, 526, 534, 551, 551, 620, 620, 698], "highest_longitudinal_frequency_at_gamma_cm-1": 709, "frequencies_at_zone_boundary_cm-1": {"q = (0, 1/2, 1)": [125, 144, 165, 175, 187, 195, 196, 203, 235, 262, 278, 301, 316, 322, 342, 349, 369, 378, 425, 445, 465, 475, 493, 517, 542, 551, 568, 625, 646, 701], "q = (0, 0, 3/2)": [128, 128, 159, 159, 183, 201, 224, 251, 251, 275, 282, 282, 309, 309, 345, 345, 370, 388, 446, 446, 479, 479, 491, 527, 565, 565, 615, 615, 646, 724], "q = (1/2, 0, 1/2)": [135, 141, 144, 153, 182, 192, 239, 244, 267, 272, 276, 294, 302, 308, 326, 347, 373, 384, 433, 449, 457, 483, 492, 522, 560, 591, 607, 624, 649, 713]}, "dispersion_cm-1": {"(ζ, 0, 0)": {"ζ = 0": [0, 0, 0, 185, 222, 226, 231, 231, 242, 267, 275, 298, 302, 335, 343, 349, 360, 402, 445, 445, 448, 473, 518, 526, 534, 551, 620, 620, 662, 698], "ζ = 3/4*": [111, 124, 164, 177, 190, 193, 218, 229, 246, 271, 279, 291, 313, 325, 334, 346, 368, 386, 440, 453, 463, 475, 501, 524, 542, 568, 605, 620, 650, 714], "ζ = 3/2": [125, 144, 165, 175, 187, 195, 196, 203, 235, 262, 278, 301, 316, 322, 342, 349, 369, 378, 425, 445, 465, 475, 493, 517, 542, 551, 568, 625, 646, 701]}, "(ζ, ζ, 0)": {"ζ = 0": [0, 0, 0, 185, 222, 226, 231, 231, 242, 267, 275, 298, 302, 335, 343, 349, 360, 402, 445, 445, 448, 473, 518, 526, 534, 551, 620, 620, 662, 698], "ζ = 1/3*": [140, 148, 153, 160, 176, 193, 209, 223, 256, 272, 282, 296, 304, 320, 331, 352, 370, 385, 434, 441, 466, 478, 488, 524, 543, 556, 596, 620, 648, 711], "ζ = 1/2": [125, 144, 165, 175, 187, 195, 196, 203, 235, 262, 278, 301, 316, 322, 342, 349, 369, 378, 425, 445, 465, 475, 493, 517, 542, 551, 568, 625, 646, 701]}, "(0, 0, ζ)": {"ζ = 0": [0, 0, 0, 191, 222, 222, 231, 231, 231, 267, 267, 302, 302, 343, 343, 356, 371, 408, 445, 445, 459, 473, 473, 532, 551, 551, 620, 620, 646, 709], "ζ = 3/4*": [75, 75, 127, 187, 192, 202, 222, 238, 251, 275, 277, 304, 314, 322, 333, 347, 368, 403, 435, 456, 471, 474, 479, 530, 554, 556, 615, 626, 646, 717], "ζ = 3/2": [128, 128, 159, 159, 183, 201, 224, 251, 251, 275, 282, 282, 309, 309, 345, 345, 370, 388, 446, 446, 479, 479, 491, 527, 565, 565, 615, 615, 646, 724]}}, "density_of_states": {"bin_width_cm-1": 40, "percent_of_modes": [0, 1, 2, 6, 10, 8, 8, 10, 9, 6, 3, 10, 4, 7, 4, 5, 3, 3, 0]}, "mean_frequency_cm-1": 369, "mean_frequency_by_element_cm-1": {"Ni": 225, "Pd": 263, "Ti": 284, "O": 449}, "debye_temperature_of_the_mean_frequency_K": 708, "widest_gap_cm-1": 35, "branch_groups": [{"branches": 18, "range_cm-1": [0, 408], "kinetic_energy_percent": {"O": 39, "Ni": 32, "Ti": 15, "Pd": 14}}, {"branches": 10, "range_cm-1": [425, 629], "kinetic_energy_percent": {"O": 91}}, {"branches": 1, "range_cm-1": [645, 663], "kinetic_energy_percent": {"O": 89}}, {"branches": 1, "range_cm-1": [698, 724], "kinetic_energy_percent": {"O": 96}}], "zero_point_energy_meV_per_atom": 68.7, "vibrational_free_energy_meV_per_atom": {"50 K": 69, "100 K": 68, "200 K": 61, "298 K": 47, "600 K": -31, "1000 K": -190}, "vibrational_entropy_J_per_K_mol_atoms": {"50 K": 0.5, "100 K": 2.9, "200 K": 10.1, "298 K": 16.9, "600 K": 31.8, "1000 K": 43.9}, "isochoric_heat_capacity_J_per_K_mol_atoms": {"50 K": 1.5, "100 K": 6.3, "200 K": 14.6, "298 K": 18.9, "600 K": 23.1, "1000 K": 24.3}, "isochoric_specific_heat_at_298_K_J_per_g_K": 0.515, "mean_on_site_force_constant_N_per_m": {"Ni": 203, "Pd": 551, "Ti": 269, "O": 210}, "rms_displacement_along_one_axis_at_298_K_Å": {"Ni": 0.064, "Pd": 0.049, "Ti": 0.061, "O": 0.07}, "rms_displacement_along_one_axis_at_0_K_Å": {"Ni": 0.038, "Pd": 0.028, "Ti": 0.039, "O": 0.052}, "rms_displacement_by_axis_at_298_K_Å": {"Ni": {"c": 0.066, "perpendicular to c": 0.063}, "Pd": {"c": 0.049, "perpendicular to c": 0.048}, "Ti": {"c": 0.06, "perpendicular to c": 0.062}, "O": {"c": 0.074, "perpendicular to c": 0.068}}}, "ground_state": {"method": "r²SCAN+U", "program": "dft", "energy_above_hull_meV_per_atom": 53, "magnetic_order": "ferrimagnetic"}, "notes_on_the_results": {"notes": ["The zone's boundary is listed only where a wave doubles the cell. The softest mode there has 36% of its kinetic energy on Ni, 30% on Pd, 20% on O and 14% on Ti.", "The remaining notes are on the crystal's structure and ground state.", "Its opposed Ni moments are equal, as in an antiferromagnet, and it counts as ferrimagnetic only because no symmetry relates their sites."]}, "run_times": {"this_property": ["r²SCAN+U single point (10 atoms, 6×6×6 k-mesh, spin-polarised): 31 s on 4 vCPUs (AMD EPYC).", "r²SCAN+U single point, 92 runs (spin-polarised): from 14 s (10 atoms, 6×6×6 k-mesh) to 1.8 min (20 atoms, 108 k-points) on 16 vCPUs, summing to 46 min.", "PBEsol+U single point, 2 runs (10 atoms, spin-polarised): 12 s (98 k-points) and 27 s (432 k-points) on 4 vCPUs (AMD EPYC).", "PBEsol+U relaxation (10 atoms, 98 k-points, spin-polarised, 5 steps): 18 s on 4 vCPUs (AMD EPYC).", "PBEsol+U single point with band energies (10 atoms, 432 k-points, bands at 93 k-points, spin-polarised): 11 s on 16 vCPUs (AMD EPYC).", "PBEsol+U single point with band energies, 2 runs (10 atoms, 432 k-points, spin-polarised): 27 s (bands at 38 k-points) and 27 s (bands at 15 k-points) on 4 vCPUs (AMD EPYC).", "PBEsol+U DFPT permittivity and Born charges with their ground state (10 atoms, 6×6×6 k-mesh, further k-points of its own for the field's response, spin-polarised): 38 s on 16 vCPUs (AMD EPYC).", "phonopy, phonon spectrum and thermal properties from given force constants (10 atoms): 6 s on 4 vCPUs (AMD EPYC).", "phonopy, phonon density of states from given force constants (10 atoms): 4 s on 4 vCPUs (AMD EPYC).", "phonopy, phonon dispersion from given force constants (10 atoms): 2 s on 4 vCPUs (AMD EPYC).", "Together these used 13 vCPU-hours."]}}